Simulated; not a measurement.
{"formula": "BiInSe3", "space_group": "R3m", "property": "point defect", "of": {"defect": "Mg on In's site"}, "method": {"name": "HSE06 supercell at one k-point, with the atoms held where r²SCAN+rVV10 left them after a search in PBEsol, and corrected for its size", "program": "VASP 6.6.1, with our DFT code for the band gap and the permittivities, and pydefect 0.10.1 for the correction", "known_error": "Only two deep acceptors' levels were checked, which were 0.06 and 0.13 eV deeper than measured."}, "notes": ["Charges from +1 to −1 were calculated, in a supercell of 50 atoms whose images lie 10.7 Å apart. There, at one mean-value k-point, away from Γ, VASP relaxed seven defect structures with PBEsol, and then, with r²SCAN+rVV10, the best at each charge that the defect held. A relaxation stops, often at its first step in the second functional, once it is predicted to gain under 4 meV more in the first or 8 meV in the second, and that gain is counted. One that runs out of steps may have up to 50 meV left. The size correction (after Kumagai and Oba) uses a static permittivity of 13 to 53 by axis.", "Only the nearest neighbours are listed, so longer bonds may be left out.", "A shallow level's depth isn't the hybrid's own, since the model takes its mass and permittivity from the study in r²SCAN.", "The remaining notes are on the crystal's structure and ground state.", "The ground state's two gaps alone don't show whether spin–orbit coupling has inverted the bands.", "Without spin–orbit coupling, the gap in r²SCAN+rVV10 of a compound of Pb, Bi or Po can be far wider than the real one, as it is in PbTe and Bi₂Te₃.", "With spin–orbit coupling a gap in r²SCAN+rVV10 is usually too narrow, unless the bands are inverted, so it needn't be nearer the real one than the gap without."], "caution": "Some of these results are doubtful; see the notes after them.", "structure": {"cell": {"a": 4.046, "c": 28.743}, "sites": [["Bi", "3a", 0, 0, 0], ["In", "3a", 0, 0, 0.2021], ["Se", "3a", 0, 0, 0.3886], ["Se", "3a", 0, 0, 0.5968], ["Se", "3a", 0, 0, 0.8232]], "relaxed_in": "r²SCAN+rVV10", "starting_structure": "a calculated one from the Materials Project"}, "values": {"host_band_gap_eV": 1.22, "stable_charges": [0, -1], "transition_levels": [{"charges": "0/-1", "above_valence_band_eV": 0.0, "below_conduction_band_eV": 1.22, "kind": "shallow acceptor"}]}, "ground_state": {"method": "r²SCAN+rVV10", "program": "our DFT code", "energy_above_hull_meV_per_atom": 4, "magnetic_order": "none"}, "notes_on_the_results": {"notes": ["VASP then ran HSE06 on three of the defect's structures and on the perfect cell, with the atoms held. Those are the states that were stable in r²SCAN or might become so, and the hybrid hasn't tested any other charge. The valence-band top is the perfect cell's highest level, moved by r²SCAN's step from its k-point to the true top, and the gap of 1.2 eV is HSE06's by our DFT code. These values leave out spin–orbit coupling, which narrows the ground state's gap by 0.51 eV.", "As the Fermi level rises through the gap, the defect's charge goes from 0 to −1. (0/−1) is shallow: no deeper state of its hole was found, and a hydrogen-like model with a calculated band mass of 0.61 free-electron masses binds it by under 0.01 eV. No positive state was found to be stable in the gap (though the crossing (+1/−1) lies only 0.01 eV inside the valence band).", "Counting from the valence-band top, the study from r²SCAN+rVV10's energies, in the same gap, has (0/−1) shallow, under 0.01 eV from the valence-band top by a hydrogen-like model.", "At a charge of −1, it has 6 Se at 2.64 to 2.94 Å, where In had 6 Se at 2.68 to 2.93 Å.", "In HSE06 some of the charge is in a band at a charge of 0, so that state is left out.", "These further numbers aren't settled. A state at a charge of 0 isn't counted, since some of the charge is in a band. If it is counted, then by HSE06's own states, at +1, 0 and −1, (0/−1) lies 0.02 eV above the valence-band top. The energy of so spread a hole depends on the cell. At its one k-point, the perfect crystal's highest filled level lies 0.13 eV below the valence-band top, and the hole gains up to 0.10 eV by exchange with itself."]}, "run_times": {"this_property": ["Our DFT code, r²SCAN single point, 2 runs (5 atoms): 8 s (100 k-points) and 16 s (392 k-points) on 4 vCPUs (AMD EPYC).", "Our DFT code, r²SCAN single point with band energies, 3 runs (5 atoms): from 7 s (144 k-points, bands at 4 k-points) to 13 s (100 k-points, bands at 33 k-points) on 4 vCPUs (AMD EPYC), summing to 32 s.", "Our DFT code, HSE06 single point with band energies (5 atoms, 121 k-points, bands at 7 k-points): 2.3 min on 16 vCPUs (AMD EPYC).", "Our DFT code, r²SCAN DFPT Γ-point phonons, permittivity and Born charges with their ground state (5 atoms, 200 k-points, further k-points of its own for the field's response): 36 s on 16 vCPUs (AMD EPYC).", "pydefect, finite-size charge corrections, 8 runs: 2 to 4 s each on 4 vCPUs (AMD EPYC), summing to 19 s.", "Its runs, timed or not, include those on the perfect crystal, and the semilocal search for the defect's structures."]}}